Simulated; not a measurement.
{"formula": "AgMnOS", "space_group": "P4/nmm", "property": "relaxed structure and formation energy", "method": {"name": "r²SCAN", "program": "dft", "known_error": "On magnetic metals in our tests, it missed measured formation enthalpies by 0.08 eV per atom and volumes by 2% on average. Its competing phases and elements may have used one too. Put on one zero, their energies agreed within 0.13 meV per atom in nine of ten, but about one magnetic run in fifty ended in another state."}, "notes": ["A learned potential took the relaxation's first steps, and DFT finished it. No distortion of lower symmetry was looked for, except any that an order of spins or orbitals brings, so the crystal may be unstable against one.", "The hull is built from a list of measured and predicted phases of these elements, in the same method. Most of those were relaxed by a learned potential and then loosely by DFT, which in a few left the potential's cell as it was.", "In our tests the cohesive energies of 22 transition metals missed by 0.4 eV per atom on average, and a compound carries its elements' errors in proportion.", "The states at the Fermi level are averaged over about 0.1 eV.", "Our list of phases has no other structure of this formula, so none was compared.", "Without a U, r²SCAN can turn an insulating sulfide or selenide with moments into a metal, as r²SCAN did GaV₄S₈ in our tests, though most such metals had no gap in HSE06 either.", "r²SCAN can give a metal moments that are too large, or that the real one lacks, and can choose the wrong order."], "values": {"formation_energy_eV_per_atom": -1.018, "energy_above_hull_meV_per_atom": 88, "cohesive_energy_eV_per_atom": 3.99, "band_gap_eV": 0.0, "states_at_fermi_level_per_eV_per_atom": 0.27, "unenhanced_sommerfeld_coefficient_mJ_per_K2_per_mol_of_atoms": 0.63, "density_g_per_cm3": 5.4, "volume_Å3_per_atom": 16.21, "magnetic_order": "antiferromagnetic", "kind_of_order_is_decided_in_this_method": true, "net_moment_μB_per_formula_unit": 0.0, "dimensions_of_bonding": 3, "is_polar": false, "nearest_neighbours_Å": {"Mn–O": 2.0, "Mn–S": 2.38, "Ag–S": 2.64}, "neighbours": {"Ag": "5 S (4 at 2.64 and 1 at 2.93 Å) [AgS₅ square pyramid]", "Mn": "4 O at 2.00 Å and 1 S at 2.38 Å [MnO₄S square pyramid]", "O": "4 Mn at 2.00 Å", "S": "1 Mn at 2.38 Å and 5 Ag (4 at 2.64 and 1 at 2.93 Å)"}, "shortest_distances_of_other_pairs_Å": {"Mn–Mn": 3.01, "Ag–Mn": 3.69, "Ag–Ag": 3.72}, "lowest_mixture_of_other_formulas": [{"formula": "Mn3O4", "space_group": "I4_1/amd", "share_of_atoms": 0.413, "formation_energy_eV_per_atom": -2.083}, {"formula": "Ag2S", "space_group": "Cmcm", "share_of_atoms": 0.323, "formation_energy_eV_per_atom": -0.125, "structure_is_from": "the Materials Project"}, {"formula": "AgMn2S4", "space_group": "Fd-3m", "share_of_atoms": 0.243, "formation_energy_eV_per_atom": -0.697, "structure_is_by_analogy": true}, {"formula": "MnSO4", "space_group": "Cmcm", "share_of_atoms": 0.021, "formation_energy_eV_per_atom": -1.727, "structure_is_from": "the Materials Project"}], "energy_above_that_mixture_meV_per_atom": 88}, "structure": {"origin_choice": 2, "cell": {"a": 3.721, "c": 9.369}, "sites": [["Ag", "2c", 0.25, 0.25, 0.3543], ["Mn", "2c", 0.25, 0.25, 0.9216], ["O", "2a", 0.75, 0.25, 0], ["S", "2c", 0.25, 0.25, 0.6671]], "relaxed_in": "r²SCAN", "before_relaxation": {"source": "a calculated one from the Open Quantum Materials Database", "space_group": "P4/nmm", "origin_choice": 2, "cell": {"a": 3.744, "c": 9.511}, "sites": [["Ag", "2c", 0.25, 0.25, 0.3569], ["Mn", "2c", 0.25, 0.25, 0.9179], ["O", "2a", 0.75, 0.25, 0], ["S", "2c", 0.25, 0.25, 0.6605]]}}, "notes_on_the_results": {"notes": ["Through its 5 S, Ag shares edges with 8 Ag, and corners with 4 Ag (Ag–S–Ag 171°) and 5 Mn. Through its 4 O and 1 S, Mn shares edges with 4 Mn, and corners with 5 Ag and 4 Mn (Mn–O–Mn 137°).", "The formation energy is relative to fcc Ag, antiferromagnetic δ-Mn (lower in r²SCAN than its usual form), O₂ molecules and orthorhombic S₈.", "Its electrons could fill whole bands, but these overlap the next by at least 1.11 eV."]}, "run_times": {"relaxation_and_ground_state": ["The learned potential PET-OMat, first guess at the structure, which DFT may not use (8 atoms): 12 s on 4 vCPUs (AMD EPYC).", "r²SCAN single point, 7 runs (8 atoms, spin-polarised): from 9 s (72 k-points) to 33 s (784 k-points) on 4 vCPUs (AMD EPYC), summing to 2.2 min.", "r²SCAN single point, 6 runs (spin-polarised): from 14 s (16 atoms, 392 k-points) to 33 s (32 atoms, 96 k-points, light settings) on 16 vCPUs (AMD EPYC), summing to 1.8 min.", "r²SCAN relaxation, 6 runs (spin-polarised): from 12 s (8 atoms, 726 k-points, 4 steps) to 26 s (16 atoms, 150 k-points, 6 steps) on 16 vCPUs (AMD EPYC), summing to 1.7 min.", "r²SCAN single point with band energies (16 atoms, 392 k-points, bands at 100 k-points, spin-polarised): 28 s on 16 vCPUs (AMD EPYC).", "Together these used 73 vCPU-minutes."]}}